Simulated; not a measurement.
{"formula": "MnCoSi", "space_group": "P-62m", "property": "phonon-limited electrical resistivity", "method": {"name": "Harmonic phonons and their coupling to each spin's electrons by linear response in PBEsol, without spin–orbit coupling, and then the Boltzmann equation with the spins held in the ground state's order, whose result our own script scales to the converged plasma energies", "program": "dft", "known_error": "It leaves out magnons and disorder of the spins, and in our tests it gave 0.24 to 0.79 times the measured resistivities of seven magnets that are ordered at 300 K, and Fe's current a polarisation of 21%, against 77% measured in a film (arXiv:2412.20531)."}, "notes": ["The mesh of phonons stands for a supercell 12 Å wide.", "The resistivity that is given without an axis is the inverse of the conductivity's mean over directions, any mean free path is a mean too, and each plasma energy a root mean square.", "Magnons and disorder of the spins are left out. They add to the resistivity and mix the two spins' currents, the more so the nearer the ordering temperature is, which isn't calculated here.", "A magnet's phonons are interpolated plainly, with no correction from the mesh for the Fermi surface, which can put λ a fifth or more off.", "These numbers are for spins that are held in order, which can itself make directions differ. If the real crystal orders only below 300 K, or not at all, then at 300 K its current isn't polarised, and any disordered moments may scatter more than the phonons do.", "It's in PBEsol since we don't run r²SCAN's linear response on magnets.", "The remaining notes are on the crystal's structure and ground state.", "r²SCAN puts the magnetic metals Cr, Fe and Co too low in energy beside many of their compounds, so one that has been made can seem unstable, most of all where that element is among its competing phases.", "r²SCAN can give a metal moments that are too large, or that the real one lacks, and can choose the wrong order.", "r²SCAN's large moments on Mn made several metals' volumes over 5% too large in our tests."], "caution": "Some of these results are doubtful; see the notes after them.", "values": {"resistivity_300K_microohm_cm": 55, "resistivity_by_axis_300K_microohm_cm": {"a": 68, "c": 39}, "current_weighted_mean_free_path_300K_nm": 3.5, "currents_spin_polarisation_towards_the_majority_percent": 51, "largest_size_of_that_polarisation_along_any_direction_percent": 68, "carriers_by_spin": {"majority": {"plasma_energy_eV": 2.5, "states_at_fermi_level_per_eV_per_atom": 0.32, "electron_phonon_coupling_lambda": 0.38, "transport_electron_phonon_coupling": 0.41}, "minority": {"plasma_energy_eV": 1.9, "states_at_fermi_level_per_eV_per_atom": 0.44, "electron_phonon_coupling_lambda": 0.71, "transport_electron_phonon_coupling": 0.73}}}, "structure": {"cell": {"a": 6.189, "c": 3.255}, "sites": [["Mn", "3f", 0.4039, 0, 0], ["Co", "3g", 0.7458, 0, 0.5], ["Si", "1a", 0, 0, 0], ["Si", "2d", "1/3", "2/3", 0.5]], "relaxed_in": "r²SCAN", "starting_structure": "a calculated one from the Open Quantum Materials Database"}, "ground_state": {"method": "r²SCAN", "program": "dft", "energy_above_hull_meV_per_atom": 24, "magnetic_order": "ferromagnetic"}, "notes_on_the_results": {"notes": ["The values aren't for the structure given, but for the one to which it relaxes again in PBEsol, where its volume is 4.5% smaller and its cell's proportions change by 13%. The moments within its atoms' spheres are 25% below the ground state's, and its net moment is 3.29 μB per formula unit, against the ground state's 4.28.", "The current is shared between the spins by Ziman's formula, as if only phonons scattered, and no collision flipped a spin. Its polarisation is then +51% in the mean over directions, and runs from +33% to +68% with the direction.", "Any mean free path isn't scaled to the converged plasma energies, and its convergence wasn't checked. With an eighth of the points on the mesh for the Fermi surface, the resistivity differs by up to 2%. For any spin that carries much of the current, the full mesh's density of states is within 3% of the converged one. The phonons' own mesh wasn't refined.", "In PBEsol the crystal relaxed again to a c axis 7% longer than the ground state's. So a difference from a value for the structure given may be partly the structure's.", "The remaining notes are on the crystal's structure and ground state.", "The crystal lies 24 meV per atom above another structure of this formula, a measured one (COD 1009071) in space group Pnma."]}, "run_times": {"this_property": ["PBEsol single point, 2 runs (9 atoms, spin-polarised): 13 s (112 k-points) and 33 s (1,134 k-points) on 4 vCPUs (Intel Xeon).", "PBEsol relaxation (9 atoms, 432 k-points, spin-polarised, 8 steps): 56 s on 4 vCPUs (Intel Xeon).", "PBEsol relaxation (9 atoms, 539 k-points, spin-polarised, 4 steps): 5 s on 16 vCPUs (AMD EPYC).", "PBEsol DFPT electron–phonon coupling with its ground state and Boltzmann resistivity (9 atoms, 432 k-points, 16-point q-mesh, 5,488-point fine k- and q-mesh, spin-polarised): 29 min on 60 vCPUs (Intel Xeon).", "Together these used 29 vCPU-hours."]}}